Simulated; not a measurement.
{"formula": "CsKS", "space_group": "Pnma", "property": "band gap", "method": {"name": "HSE06, without phonons or spin–orbit coupling, but for the values that name the coupling", "program": "dft", "known_error": "In our tests on 150 semiconductors to which it gave 1 to 4 eV, HSE06 missed the measured gap by 0.3 eV on average, and was up to about 1 eV too narrow in ionic ones."}, "caution": "The crystal's structure or ground state is in some doubt; see the notes after the results.", "structure": {"cell": {"a": 8.52, "b": 5.145, "c": 9.302}, "sites": [["Cs", "4c", 0.0164, 0.25, 0.1816], ["K", "4c", 0.1483, 0.25, 0.5771], ["S", "4c", 0.2783, 0.25, 0.8945]], "relaxed_in": "r²SCAN+rVV10", "starting_structure": "a calculated one from the Alexandria database"}, "values": {"band_gap_eV": 3.59, "gap_type": "direct", "valence_top_at": "Γ", "conduction_bottom_at": "Γ", "least_direct_gap_eV": 3.59, "band_gap_with_spin_orbit_eV": 3.58}, "ground_state": {"method": "r²SCAN+rVV10", "program": "dft", "energy_above_hull_meV_per_atom": 0, "band_gap_eV": 3.1, "magnetic_order": "none"}, "notes_on_the_results": {"notes": ["The gap with spin–orbit coupling is HSE06's, less the 0.01 eV that the coupling takes from the gap in r²SCAN on this structure.", "The remaining notes are on the crystal's structure and ground state.", "Learned potentials relaxed some other structures of this formula and put them higher, and DFT didn't calculate them, so one may still be lower."]}, "run_times": {"this_property": ["HSE06 single point with band energies (12 atoms, 18 k-points, bands at 8 k-points): 12 s on 16 vCPUs (AMD EPYC).", "r²SCAN single point, 2 runs (12 atoms): 11 s (24 k-points) and 21 s (90 k-points) on 4 vCPUs (Intel Xeon).", "r²SCAN single point with band energies (12 atoms, 24 k-points, bands at 54 k-points): 6 s on 16 vCPUs (AMD EPYC).", "r²SCAN single point with band energies (12 atoms, 24 k-points, bands at 4 k-points): 6 s on 4 vCPUs (AMD EPYC).", "r²SCAN+SOC single point with band energies (12 atoms, 24 k-points, with a search for the band edges over many further k-points): 15 s on 16 vCPUs (Intel Xeon).", "Together these used 11 vCPU-minutes.", "Of these, the runs added for a study of the band edges with spin–orbit coupling (methods run: r²SCAN, r²SCAN+SOC) used 8.1 vCPU-minutes.", "A calculation may also rest on runs that weren't added for it."]}}